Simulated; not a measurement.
{"step": "Ir(CH2CHCH2)(CO)3* → Ir(CO)3* + CH2CHCH2*", "covered_by": "CO*, 14 in the cell, or 7.7 a nm²", "face": "Ir(211)", "about": "Part of a network of reactions for the thermal atomic layer deposition of Ir on itself. The slab was cut from the crystal at rev-vdW-DF2's lattice (a = 3.859 Å), and is 8.5 Å thick, with its lowest 50% of atoms held. It has (111) terraces three atoms wide, between (100) steps. In rev-vdW-DF2's tests of this slab with Cl, CO and an adatom, a finer k-mesh than the energies' moved an energy of adsorption by up to 0.008 eV (0.4%), a wider cell (where the site was the same) by 0.009 eV (0.5%), and more held layers by 0.02 eV (1.2%), where the percentages are of those energies' mean size.", "method": "Plane-wave PAW DFT in our DFT code. rev-vdW-DF2 made the structures and vibrations, from starts that learned potentials proposed, and r²SCAN+rVV10, optB88-vdW and RPBE are single points on those structures. optB88-vdW is close kin to rev-vdW-DF2, so their agreement shows little. RPBE has no dispersion, so it binds large fragments too weakly, to the slab and to each other. A star marks what is adsorbed. Energies are electronic, with no zero-point energy unless they say so. PET-MAD ran with D3 dispersion. The slab is Ir120, with its lowest 60 atoms held, in a cell of 1.82 nm² by 25 Å, with a dipole correction. Its k-mesh is 2×2 shifted for structures and 2×2 shifted for energies, which are extrapolated from a Gaussian smearing of 0.2 eV. Each energy had a search for lower electronic states. rev-vdW-DF2's also tested for a magnet, and the other methods have spin only where it found one. In a bond or a structure the slab's atoms are marked (s) and the layer's (l), and z is from the slab's highest atom under the layer alone. Atoms count as bonded within 1.22 times the sum of their covalent radii plus 0.1 Å, and hollows of different stacking aren't told apart. Wavenumbers are with the slab held still, so by the reduced mass the stretch of a bond to one of its atoms is too low, by up to about half where that atom is much the lighter. The layer is held still too, so the stretch of a heavy atom's bond to one of its light atoms can be several times too low. The layer's copies are spectators, and whatever the equation names is added to them. Every structure has that same count, which stay whole on the slab but are arranged anew, and its energy is taken against the layer alone, as its own search arranged it, which needn't be the lowest way. What is added can squeeze the spectators into the rest of a small cell, which can cost more than on a wide face at this coverage. Only a metal atom that is added, bare or in a complex, may bond to spectators, and not if one of its ligands is their like. Any other bond to one counts as another species, and so as another step. Whether such a layer would form, or last at a process's temperature, isn't tested here. Each reactant and product is at its lowest found, in a cell of its own with the whole layer. But Ir(CH2CHCH2)(CO)3* was sought by landing the free molecule, so a lower form may lie behind a barrier. A path may pass through such a form, and the values still count from the given one.", "the_layer_alone_in_rev-vdW-DF2": {"copies_by_their_bonds": {"C to 1 Ir": 14}}, "search": "The learned potential PET-MAD began 32 scans, tried tops in 160 further arrangements of the spectators, and refined the lowest. DFT tried 3 of its lowest paths, and a lower one may exist. Moves between sites, of the spectators too, are taken to be faster than the step.", "known_errors": ["Against 15 barriers of small molecules on Ru, Rh, Ir and NiAl, derived from measurements (three are those of functionals that match molecular beams, one of them RPBE), the mean absolute error was 0.41 eV (46% of the mean size) in rev-vdW-DF2, 0.50 (55%) in r²SCAN+rVV10, 0.35 (39%) in optB88-vdW and 0.16 (18%) in RPBE. On average rev-vdW-DF2 put the 7 from the gas 0.56 eV (77%) too low, the 5 splittings on the surface 0.29 eV (31%) too low and the 3 recombinations 0.28 eV (22%) too high. In rev-vdW-DF2, 29 differences between them of over 0.2 eV (0.87 on average) were 58% off, and 86% had the right sign. So rev-vdW-DF2 missed our pass mark (0.2 eV and 25%, with differences under 50% off and 85% right in sign). RPBE met it. Trends between faces are barely tested. No measured case had a halogen, a precursor or a large ligand, or was on Mo or a silicide.", "In all 26 whole reactions that were checked against tabulated enthalpies (of metal halides, carbonyls and RuO₄), all four methods put the way from the gaseous precursor to the film too far uphill, by a mean 1.6 to 1.9 eV a molecule (47% to 57% of the mean size). Their spread doesn't show this error, and how it's shared among the steps is unknown.", "That check is of clean faces. Among spectators only two values were checked, water's binding among O on Ru and CO's barrier to burning among O on Rh (with 0.44 of a layer, against the measured 0.5), and the mean absolute error was 0.18 eV (20% of the mean size) in rev-vdW-DF2, 0.33 (37%) in r²SCAN+rVV10, 0.18 (21%) in optB88-vdW and 0.27 (30%) in RPBE. These are too few for a pass.", "A lower arrangement may exist. A fragment that is no step's reactant has seldom had such a start.", "Of 161 random states and tops on covered faces, a search twice as long from another seed found one lower by over 0.1 eV for 29 (18%), by 1.12 eV at most, and only a higher one for 25. It found one for 1 of the 2 that had none.", "In 14 random cases with no spin in the narrower cells, VASP's r²SCAN+rVV10 gave the saddles' heights over their two ends within 0.008 eV of this program's on average (1.0% of their mean size), and 0.04 eV at worst."], "outcome": "The top is a saddle that was converged on DFT's forces, with a negative curvature along its mode. DFT relaxations from its two sides gave the structures before and after it. Those could stop at 0.05 eV/Å, so either may be a shelf and no true minimum.", "top_above_the_reactants_eV": {"covered": {"rev-vdW-DF2": 0.67, "r²SCAN+rVV10": 0.78, "optB88-vdW": 0.59, "RPBE": 0.62, "range": "0.19 eV, 29% of their mean size (0.19 eV without RPBE)"}, "clean": {"rev-vdW-DF2": 0.48, "r²SCAN+rVV10": 0.48, "optB88-vdW": 0.48, "RPBE": 0.44}}, "top_above_the_free_molecule_eV": {"covered": {"rev-vdW-DF2": -2.1, "r²SCAN+rVV10": -2.73, "optB88-vdW": -2.11, "RPBE": 1.37, "range": "4.10 eV, 197% of their mean size (0.63 eV without RPBE)", "signs": "differ, but only by RPBE's"}, "clean": {"rev-vdW-DF2": -4.08, "r²SCAN+rVV10": -4.8, "optB88-vdW": -3.93, "RPBE": -1.77}}, "rise_of_the_top_from_the_clean_face_eV": {"rev-vdW-DF2": 1.98, "r²SCAN+rVV10": 2.07, "optB88-vdW": 1.82, "RPBE": 3.14, "range": "1.32 eV, 59% of their mean size (0.25 eV without RPBE)", "signs": "agree"}, "entrance": "PET-MAD pressed the molecule through the layer onto the slab and lifted it off in several ways, and DFT relaxed only the highest point of the lowest one or two, with the height of its centre held and springs that keep its bonds from stretching far, which can raise it. A point whose layer then moved by over 0.8 Å is passed over, so the easiest way in may be lower. It lay 5.2 Å from the slab, and at -0.19 eV against the free molecule in rev-vdW-DF2. So no clear barrier over the gas was seen, but the potential may hide one further in.", "rates": {"about": "By transition-state theory, at kT/h over the highest in free energy of the top and the two sides, with no tunnelling, diffusion or count of equivalent paths. Where two fragments meet, a constant is per site, and is to be multiplied by both coverages. The adsorbate's atoms vibrate harmonically on a rigid slab, with imaginary modes and those under 50 cm⁻¹ raised to that, which understates the entropy of what is loosely bound. They leave out the layer's own vibrations and the entropy of its arrangements. The products apart have no energy here, so no rise to them is counted.", "°C": [200, 300, 400], "forward": {"rev-vdW-DF2_zero_point_change_to_the_top_eV": -0.04, "rev-vdW-DF2_prefactor_over_the_top_at_300_°C_per_s": "1.1e+13", "log10_rate_constant_per_s": {"rev-vdW-DF2": [6.3, 7.5, 8.4], "r²SCAN+rVV10": [5.1, 6.5, 7.5], "optB88-vdW": [7.1, 8.2, 9.0], "RPBE": [6.8, 7.9, 8.8], "range": [2.0, 1.7, 1.5], "range_without_RPBE": [2.0, 1.7, 1.5]}}, "from_the_gas": {"about": "Of an ideal gas that is trapped at every collision, and then either leaves or takes this step, on 15 sites a nm². It assumes a free way to where the path begins, which may be a ready hole in the layer, so the real chance may be orders of magnitude lower.", "collisions_per_site_and_s_at_10_Pa": [4500.0, 4100.0, 3800.0], "log10_chance_per_collision_if_the_way_in_is_free": {"rev-vdW-DF2": [0.0, 0.0, 0.0], "r²SCAN+rVV10": [0.0, 0.0, 0.0], "optB88-vdW": [0.0, 0.0, 0.0], "RPBE": [-22.2, -19.6, -17.8], "range": [22.2, 19.6, 17.8], "range_without_RPBE": [0.0, 0.0, 0.0]}}}, "in_rev-vdW-DF2": {"apart": {"Ir(CH2CHCH2)(CO)3*": "Ir to 4 Ir; C to 1 Ir (×3); C to 2 Ir; H to 1 Ir"}, "along_the_path": {"before": {"eV_against_the_top_on_the_structures_mesh": -0.65, "parting_Ir1–C7_Å": 2.16, "bonded": "Ir to 4 Ir; C to 1 Ir (×3); C to 2 Ir; H to 1 Ir"}, "top": {"eV_against_the_top_on_the_structures_mesh": 0.0, "parting_Ir1–C7_Å": 2.85, "bonded": "Ir to 4 Ir; C to 1 Ir (×4); H to 1 Ir"}, "after": {"eV_against_the_top_on_the_structures_mesh": -0.54, "parting_Ir1–C7_Å": 4.05, "bonded": "Ir to 4 Ir; C to 1 Ir (×4)"}}, "at_the_top": {"bonds_to_the_slab_Å": {"Ir1–Ir(s)": [2.73, 2.87, 2.9, 2.96], "C2–Ir(s)": [2.17], "C5–Ir(s)": [2.26], "H6–Ir(s)": [1.86], "C10–Ir(s)": [2.0], "C14–Ir(s)": [2.03]}, "own_bonds_Å": {"C2–C5": 1.45, "C5–H6": 1.17, "C5–C7": 1.39, "Ir1–C10": 2.03, "C10–O11": 1.19, "Ir1–C12": 1.87, "C12–O13": 1.15, "Ir1–C14": 2.05, "C14–O15": 1.18}, "bader_charge_e": -0.15, "bader_charges_e": {"Ir1": 0.42, "C2": -0.1, "C5": -0.12, "C7": -0.04, "C10": 0.81, "O11": -1.08, "C12": 0.99, "O13": -1.07, "C14": 0.82, "O15": -1.08}, "work_function_eV": {"the_layer_alone": 6.36, "with_it": 6.17}, "wavenumbers_cm-1": "207i 45 76 79 94 106 113 134 152 211 227 260 260 296 374 378 402 404 427 441 465 477 494 526 585 681 741 882 900 954 991 1023 1061 1191 1356 1426 1475 1714 1770 2013 2246 3005 3080 3082 3188", "to_the_nearest_spectators_Å": ["H9–O(l) 2.19", "H6–C(l) 2.51", "H3–C(l) 2.53"], "structure_Å": "Ir1 0.00 0.00 1.15; C2 -3.33 0.08 1.98; H3 -4.43 0.08 2.00; H4 -2.90 -0.61 2.71; C5 -2.75 1.41 1.96; H6 -3.48 2.29 1.74; C7 -1.62 1.78 2.68; H8 -1.39 1.26 3.61; H9 -1.17 2.76 2.56; C10 1.31 -1.55 1.01; O11 1.47 -2.49 1.72; C12 -0.07 -0.47 2.96; O13 -0.03 -0.81 4.06; C14 1.24 1.62 1.37; O15 1.58 2.16 2.36; Ir(s) -0.42 0.06 -1.55; Ir(s) 1.50 1.82 -0.63; Ir(s) 2.03 -0.89 -0.72; Ir(s) -2.60 -0.35 -0.01; Ir(s) -3.12 2.27 -0.09; O(l) -0.05 4.61 2.18; C(l) -3.31 4.79 1.80; C(l) -5.33 -2.07 1.04"}}, "notes": ["In RPBE the reactant lies above the free molecule at this structure, so barriers and rates from that state mean little there."], "doubts": ["Some of these results are doubtful; see the notes after them."], "notes_on_the_results": {"doubts": ["In rev-vdW-DF2 3 of 7 starts of Ir(CH2CHCH2)(CO)3* didn't stay as they were. The lowest of those became Ir(CH2CHCH2)(CO)2* + CO*, 0.14 eV below the given state, which may be short-lived.", "On PET-MAD 8 of 56 starts of Ir(CH2CHCH2)(CO)3* broke up, so it may split where it reaches the slab, as most of those starts put it in a ready hole in the layer. Its state is only the lowest that stayed whole.", "In rev-vdW-DF2 2 of 6 starts of Ir(CH2CHCH2)(CO)3* on the clean face didn't stay as they were. The lowest of those became Ir(CH2CHCH2)(CO)* + 2 CO*, 1.50 eV below the given state, which may be short-lived.", "On PET-MAD 45 of 112 starts of Ir(CH2CHCH2)(CO)3* on the clean face broke up, so it may split as it lands. Its state is only the lowest that stayed whole."]}, "run_times": ["a search for a fragment's layers with the learned potential PET-MAD (196 atoms): 5,091 s on 16 vCPUs (AMD EPYC).", "anneals by molecular dynamics, and relaxations with a learned potential, and not DFT (148 atoms): 40 s on one shared H100.", "relaxations with a learned potential, and not DFT (148 atoms): 1 s on one shared H100.", "rev-vdW-DF2 relaxation of a slab in our DFT code, 4 runs (148 atoms): 504 to 1,521 s each on 16 vCPUs (AMD EPYC, Intel Xeon).", "rev-vdW-DF2 single point on a slab in our DFT code, with a search for lower electronic states, 3 runs (148 to 163 atoms): 111 to 1,350 s each on 16 vCPUs (AMD EPYC, Intel Xeon).", "a search for a fragment's poses with the learned potential PET-MAD (135 atoms): 3,996 s on 16 vCPUs (Intel Xeon).", "a search for a step's saddles with the learned potential PET-MAD, 2 runs (135 to 163 atoms): 5,779 to 7,521 s each on 16 vCPUs (Intel Xeon).", "a search for a fragment's poses among spectators with the learned potential PET-MAD (163 atoms): 1,888 s on 16 vCPUs (AMD EPYC).", "rev-vdW-DF2 search for a saddle and its ends in our DFT code, with the learned potential PET-MAD choosing the steps (163 atoms): 4,172 s on 16 vCPUs (Intel Xeon).", "r²SCAN+rVV10 single point on a slab in our DFT code, with a search for lower electronic states, 2 runs (148 to 163 atoms): 434 to 482 s each on 16 vCPUs (Intel Xeon).", "optB88-vdW single point on a slab in our DFT code, with a search for lower electronic states, 2 runs (148 to 163 atoms): 99 to 247 s each on 16 vCPUs (AMD EPYC, Intel Xeon).", "RPBE single point on a slab in our DFT code, with a search for lower electronic states, 2 runs (148 to 163 atoms): 148 to 230 s each on 16 vCPUs (Intel Xeon).", "rev-vdW-DF2 force constants of an adsorbate by finite differences in our DFT code, 3 runs (163 atoms): 1,127 to 2,363 s each on 16 vCPUs (AMD EPYC, Intel Xeon)."]}